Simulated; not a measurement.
{"formula": "Zr3Ti4", "space_group": "P6_3/m", "property": "magnetic ground state among collinear orders", "method": {"name": "r²SCAN", "program": "dft", "known_error": "On metals with no moment on V to Ni or in an f shell in our tests, it told rightly whether a magnet has a net moment or is an antiferromagnet in 4 of 7, gave moments to 7 of 18 that have no magnetic order, and made weak magnets' moments several times too large. Its competing phases and elements may have used any of our builds. Put on one zero, their energies agreed within 0.13 meV per atom in nine of ten, but about one magnetic run in fifty ended in another state."}, "structure": {"cell": {"a": 8.175, "c": 4.83}, "sites": [["Zr", "6h", 0.4611, 0.0955, 0.25], ["Ti", "2c", "1/3", "2/3", 0.25], ["Ti", "6h", 0.0474, 0.8239, 0.25]], "relaxed_in": "r²SCAN", "starting_structure": "a calculated one from the Open Quantum Materials Database"}, "values": {"magnetic_order": "none", "kind_of_order_is_decided_in_this_method": true, "net_moment_μB_per_formula_unit": 0.0}, "ground_state": {"method": "r²SCAN", "program": "dft", "energy_above_hull_meV_per_atom": 50}, "notes_on_the_results": {"notes": ["No lower state came from starting with parallel or opposed spins."]}}